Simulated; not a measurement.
{"formula": "Ta2AlC", "space_group": "P6_3/mmc", "property": "relaxed structure and ground state", "method": {"name": "PBE+D3", "program": "dft", "in_general": "The crystal is relaxed with density functional theory in a plane-wave PAW code, using PBE+D3, with spin. That is PBE, a GGA functional, with the D3(BJ) correction for dispersion forces. DFT starts from a learned potential's guess (PET-MAD or PET-OMat) where that lies near the starting structure, and from the starting structure too where the guess goes far. A few collinear magnetic orders are tried wherever a moment survives, and the relaxation keeps the starting symmetry unless such an order lowers it. All this is at 0 K, for perfectly ordered crystals, without zero-point energy, spin–orbit coupling or a Hubbard U."}, "structure": {"cell": {"a": 3.065, "c": 13.833}, "sites": [["Ta", "4f", "1/3", "2/3", 0.5909], ["Al", "2c", "1/3", "2/3", 0.25], ["C", "2a", 0, 0, 0]], "relaxed_in": "PBE+D3", "starting_structure": "a calculated one from the Materials Project", "before_relaxation": {"space_group": "P6_3/mmc", "cell": {"a": 3.08, "c": 13.933}, "sites": [["Ta", "4f", "1/3", "2/3", 0.5899], ["Al", "2c", "1/3", "2/3", 0.25], ["C", "2a", 0, 0, 0]]}}, "values": {"volume_Å3_per_atom": 14.07, "density_g_per_cm3": 11.83, "formation_energy_eV_per_atom": -0.551, "band_gap_eV": 0.0, "magnetic_order": "none"}, "notes_on_the_results": {"notes": ["Relaxed Ta₂AlC: space group P6_3/mmc, 8 atoms in the primitive cell, 14.07 Å³ per atom, 11.83 g/cm³", "Neighbours: Ta has 3 C at 2.17 Å, 3 Al at 2.82 Å and 9 Ta at 3.07 Å. Al has 6 Ta at 2.82 Å and 6 Al at 3.07 Å [anticuboctahedron]. C has 6 Ta at 2.17 Å [CTa₆ octahedron].", "Formation energy: −0.551 eV per atom, from bcc Ta (space group Im-3m), fcc Al (space group Fm-3m) and graphite (space group P6_3/mmc).", "Magnetism: no moments. No lower state came from starting with parallel spins.", "Band gap (PBE+D3): none, so it is a metal. The density of states at the Fermi level, averaged over about 0.1 eV, is 0.33 per eV per atom."]}, "run_times": {"this_calculation": ["PBE+D3 single point, 5 runs (8 atoms): from 3 s (432 k-points, light settings) to 5 s (1,024 k-points) on 4 vCPUs (AMD EPYC), summing to 20 s.", "PBE+D3 relaxation, 2 runs (8 atoms): 7 s (432 k-points, 6 steps) and 7 s (1,024 k-points, 4 steps) on 4 vCPUs (AMD EPYC).", "PBE+D3 single point with band energies (8 atoms, 507 k-points, bands at 164 k-points): 6 s on 4 vCPUs (AMD EPYC).", "s-dftd3, D3 dispersion energies at several volumes (8 atoms): 1 s on 4 vCPUs (Intel Xeon).", "Together these used 2.7 vCPU-minutes."]}}